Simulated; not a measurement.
{"formula": "Cs2CaZn2S4", "space_group": "C2/m", "property": "relaxed structure and formation energy", "method": {"name": "r²SCAN+rVV10", "program": "dft"}, "notes": ["A learned potential took the relaxation's first steps, and DFT finished it. No distortion of lower symmetry was looked for, except any that an order of spins or orbitals brings, so the crystal may be unstable against one.", "The hull is built from a list of measured and predicted phases of these elements, in the same method. Most of those were relaxed by a learned potential and then loosely by DFT, which in a few left the potential's cell as it was.", "A label such as S1 counts that element's sites, in the structure's order.", "The formation energy is relative to bcc Cs, fcc Ca, hcp Zn and orthorhombic S₈.", "Our list of phases has no other structure of this formula, so none was compared.", "The gap in r²SCAN+rVV10 is typically 20 to 30% too narrow, by our tests."], "structure": {"cell": {"a": 15.333, "b": 4.016, "c": 8.021, "beta": 108.25}, "sites": [["Cs", "4i", 0.1313, 0, 0.5404], ["Ca", "2a", 0, 0, 0], ["Zn", "4i", 0.3293, 0, 0.0283], ["S", "4i", 0.2027, 0, 0.1483], ["S", "4i", 0.4734, 0, 0.2227]], "relaxed_in": "r²SCAN+rVV10", "before_relaxation": {"source": "a calculated one from the Alexandria database", "space_group": "C2/m", "cell": {"a": 15.665, "b": 4.075, "c": 8.137, "beta": 108.38}, "sites": [["Cs", "4i", 0.1297, 0, 0.5422], ["Ca", "2a", 0, 0, 0], ["Zn", "4i", 0.3291, 0, 0.0272], ["S", "4i", 0.2035, 0, 0.1483], ["S", "4i", 0.4725, 0, 0.2195]]}}, "values": {"formation_energy_eV_per_atom": -1.496, "energy_above_hull_meV_per_atom": 9, "cohesive_energy_eV_per_atom": 3.66, "band_gap_eV": 3.1, "gap_is_direct": true, "least_direct_gap_eV": 3.1, "density_g_per_cm3": 4.0, "volume_Å3_per_atom": 26.06, "magnetic_order": "none", "dimensions_of_bonding": 3, "is_polar": false, "nearest_neighbours_Å": {"Zn–S": 2.27, "Ca–S": 2.8, "Cs–S": 3.48}, "neighbours": {"Cs": "7 S at 3.48 to 3.64 Å", "Ca": "6 S (4 at 2.80 and 2 at 2.96 Å) [CaS₆ octahedron, angles 85 to 95°]", "Zn": "4 S (1 at 2.27 and 3 at 2.42 Å) [ZnS₄ tetrahedron, angles 101 to 117°]", "S1": "3 Zn at 2.42 Å, 1 Ca at 2.96 Å and 3 Cs (2 at 3.57 and 1 at 3.64 Å)", "S2": "1 Zn at 2.27 Å, 2 Ca at 2.80 Å and 4 Cs (2 at 3.48 and 2 at 3.54 Å)"}, "shortest_distances_of_other_pairs_Å": {"Zn–Zn": 3.08, "Ca–Zn": 3.36, "Cs–Cs": 3.87, "Cs–Zn": 3.88}, "lowest_mixture_of_other_formulas": [{"formula": "Cs2Zn3S4", "space_group": "Ibam", "share_of_atoms": 0.5, "formation_energy_eV_per_atom": -1.189, "structure_is_from": "the Materials Project"}, {"formula": "Cs2ZnS2", "space_group": "Ibam", "share_of_atoms": 0.278, "formation_energy_eV_per_atom": -1.29, "structure_is_by_analogy": true}, {"formula": "CaS", "space_group": "Fm-3m", "share_of_atoms": 0.222, "formation_energy_eV_per_atom": -2.485, "structure_is_from": "the Materials Project"}], "energy_above_that_mixture_meV_per_atom": 9}, "notes_on_the_results": {"notes": ["Through its 6 S, Ca shares edges with 2 Ca and 4 Zn, and corners with 2 Zn. Through its 4 S, Zn shares edges with 2 Ca and 2 Zn, and corners with 1 Ca and 2 Zn (Zn–S–Zn 112°). That count leaves out Cs.", "No moments survive from a start with parallel spins.", "The band gap is direct, at Γ."], "on_the_method": {"known_error": "On compounds with a large volume per atom in our tests, it missed measured formation enthalpies by 0.06 eV per atom and volumes by 1.7% on average. Its competing phases and elements may have used any of our builds. Put on one zero, their energies agreed within 0.13 meV per atom in nine of ten, but about one magnetic run in fifty ended in another state."}}, "run_times": {"relaxation_and_ground_state": ["The learned potential PET-MAD, first guess at the structure, which DFT may not use (9 atoms): 15 s on 4 vCPUs (AMD EPYC).", "r²SCAN+rVV10 single point, 2 runs (9 atoms): 21 s (160 k-points) and 22 s (36 k-points, spin-polarised) on 4 vCPUs (Intel Xeon).", "r²SCAN+rVV10 relaxation (9 atoms, 36 k-points, 6 steps): 17 s on 4 vCPUs (Intel Xeon).", "r²SCAN+rVV10 single point with band energies (9 atoms, 48 k-points, bands at 98 k-points): 9 s on 16 vCPUs (Intel Xeon).", "r²SCAN+rVV10 single point with band energies (9 atoms, 48 k-points, bands at 21 k-points): 11 s on 4 vCPUs (Intel Xeon).", "Together these used 8.1 vCPU-minutes."]}}